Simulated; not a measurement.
{"formula": "Zr2AuAl", "space_group": "I4/mmm", "property": "electric field gradients and quadrupole couplings", "method": {"name": "r²SCAN", "program": "dft", "known_error": "These runs use's own PAW data, which differ from the ground state's."}, "notes": ["The gradients are for atoms at rest. Vzz is the tensor's principal value of largest size. A coupling is the size of eQVzz/h, for the isotope's tabulated quadrupole moment Q (Stone, IAEA, INDC(NDS)-0833, 2021).", "Spin–orbit coupling is left out, which can move the gradients at and beside Au. In our tests it moved some heavy elements' by next to nothing, and Bi's in Bi₂Se₃ by over half."], "caution": "Some of these results are doubtful; see the notes after them.", "values": {"sites": {"Zr": {"Vzz_1e21_V_per_m2": 1.0, "asymmetry": 0.0, "isotope": "91Zr", "quadrupole_coupling_size_MHz": 4.27, "highest_NQR_line_MHz": 1.28}, "Au": {"Vzz_1e21_V_per_m2": -6.35, "asymmetry": 0.0, "Vzz_axis": "along c", "isotope": "197Au", "quadrupole_coupling_size_MHz": 84.0, "highest_NQR_line_MHz": 42.0}, "Al": {"Vzz_1e21_V_per_m2": -3.3, "asymmetry": 0.0, "isotope": "27Al", "quadrupole_coupling_size_MHz": 11.7, "highest_NQR_line_MHz": 3.51}}}, "structure": {"cell": {"a": 4.283, "c": 8.393}, "sites": [["Zr", "4d", 0, 0.5, 0.25], ["Au", "2a", 0, 0, 0], ["Al", "2b", 0, 0, 0.5]], "relaxed_in": "r²SCAN", "starting_structure": "a calculated one from the Alexandria database"}, "ground_state": {"method": "r²SCAN", "program": "dft", "energy_above_hull_meV_per_atom": 80, "magnetic_order": "none"}, "notes_on_the_results": {"notes": ["By Löwdin's projections in the DFT code, Au's d orbitals hold 9.49 electrons, and dxy + dx²−y² − (dxz + dyz)/2 − dz² is +0.03, with z along the axis of Vzz. These counts move charge from anions to cations, so they compare only between sites with like neighbours, and to about 0.03 electron. A positive imbalance makes Vzz more positive, but uneven p orbitals, which aren't counted, often outweigh it.", "The gradient at Au is less sure than the known error says. Those of linear gold(I) were 11 to 38% too small, and those of square-planar gold(III) up to 1.9 mm/s off, most of all where the measured one is near zero.", "At Zr and Al, a coarser mesh of k-points may change the gradient by up to a quarter, or by 0.04 × 10²¹ V/m² where it is small."]}, "run_times": {"this_property": ["r²SCAN single point with electric field gradients (4 atoms, 16,000 k-points): 1.7 min on 4 vCPUs (Intel Xeon).", "r²SCAN single point with electric field gradients on a coarser k-mesh as a check (4 atoms, 5,488 k-points): 34 s on 4 vCPUs (Intel Xeon).", "r²SCAN single point (4 atoms, 3,200 k-points): 20 s on 4 vCPUs (Intel Xeon).", "Together these used 11 vCPU-minutes."]}}